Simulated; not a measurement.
{"formula": "Sc6IrGa2", "space_group": "Immm", "property": "relaxed structure and formation energy", "method": {"name": "r²SCAN", "program": "dft", "known_error": "On alloys and other crystals with few anions or none in our tests, it missed measured formation enthalpies by 0.05 eV per atom and volumes by 1.5% on average. Its competing phases and elements may have used any of our builds. Put on one zero, their energies agreed within 0.13 meV per atom in nine of ten, but about one magnetic run in fifty ended in another state."}, "notes": ["A learned potential took the relaxation's first steps, and DFT finished it. No distortion of lower symmetry was looked for, except any that an order of spins or orbitals brings, so the crystal may be unstable against one.", "The values with spin–orbit coupling rest on a further run, with no atom moved and the spins started along c. All the others leave it out.", "The hull is built from a list of measured and predicted phases of these elements, in the same method. Most of those were relaxed by a learned potential and then loosely by DFT, which in a few left the potential's cell as it was.", "In our tests the cohesive energies of 22 transition metals missed by 0.4 eV per atom on average, and a compound carries its elements' errors in proportion.", "The states at the Fermi level are averaged over about 0.1 eV.", "A label such as Sc1 counts that element's sites, in the structure's order.", "The formation energy is relative to hcp Sc (ferromagnetic in r²SCAN, unlike the real metal; the moments lower that metal by about 40 meV per Sc atom), fcc Ir and α-Ga.", "Our list of phases has no other structure of this formula, so none was compared."], "caution": "Some of these results are doubtful; see the notes after them.", "structure": {"cell": {"a": 8.87, "b": 9.017, "c": 9.186}, "sites": [["Sc", "8l", 0, 0.3295, 0.2793], ["Sc", "8m", 0.1749, 0, 0.2592], ["Sc", "8n", 0.1856, 0.2627, 0], ["Ir", "2a", 0, 0, 0], ["Ir", "2d", 0.5, 0, 0.5], ["Ga", "4e", 0.3502, 0, 0], ["Ga", "4h", 0, 0.1349, 0.5]], "relaxed_in": "r²SCAN", "before_relaxation": {"source": "a calculated one from the Alexandria database", "space_group": "Immm", "cell": {"a": 8.879, "b": 9.045, "c": 9.221}, "sites": [["Sc", "8l", 0, 0.3291, 0.2784], ["Sc", "8m", 0.1755, 0, 0.2602], ["Sc", "8n", 0.1858, 0.2625, 0], ["Ir", "2a", 0, 0, 0], ["Ir", "2d", 0.5, 0, 0.5], ["Ga", "4e", 0.3507, 0, 0], ["Ga", "4h", 0, 0.1362, 0.5]]}}, "values": {"formation_energy_eV_per_atom": -0.604, "energy_above_hull_meV_per_atom": 76, "cohesive_energy_eV_per_atom": 4.71, "band_gap_eV": 0.0, "states_at_fermi_level_per_eV_per_atom": 0.5, "unenhanced_sommerfeld_coefficient_mJ_per_K2_per_mol_of_atoms": 1.18, "density_g_per_cm3": 5.44, "volume_Å3_per_atom": 20.41, "magnetic_order": "ferromagnetic", "kind_of_order_is_decided_in_this_method": false, "net_moment_μB_per_formula_unit": 0.29, "formation_energy_with_spin_orbit_eV_per_atom": -0.603, "band_gap_with_spin_orbit_eV": 0.0, "states_at_fermi_level_with_spin_orbit_per_eV_per_atom": 0.5, "dimensions_of_bonding": 3, "is_polar": false, "nearest_neighbours_Å": {"Ga–Ga": 2.43, "Sc–Ga": 2.68, "Sc–Ir": 2.7}, "neighbours": {"Sc1": "3 Ga (1 at 2.68 and 2 at 2.87 Å), 1 Ir at 2.99 Å and 9 Sc at 3.08 to 3.55 Å", "Sc2": "1 Ir at 2.84 Å, 3 Ga (1 at 2.84 and 2 at 2.96 Å) and 9 Sc at 3.10 to 3.36 Å", "Sc3": "2 Ir at 2.70 and 2.88 Å, 2 Ga at 2.78 and 2.94 Å and 9 Sc at 3.11 to 3.55 Å", "Ir1": "8 Sc (4 at 2.84 and 4 at 2.88 Å) and 2 Ga at 3.11 Å", "Ir2": "8 Sc (4 at 2.70 and 4 at 2.99 Å)", "Ga1": "1 Ga at 2.66 Å, 8 Sc (2 at 2.78, 2 at 2.84 and 4 at 2.87 Å) and 1 Ir at 3.11 Å", "Ga2": "1 Ga at 2.43 Å and 8 Sc (2 at 2.68, 2 at 2.94 and 4 at 2.96 Å)"}, "lowest_mixture_of_other_formulas": [{"formula": "Sc8IrGa3", "space_group": "P6_3mc", "share_of_atoms": 0.889, "formation_energy_eV_per_atom": -0.658, "structure_is_by_analogy": true}, {"formula": "Sc11Ir4", "space_group": "Fm-3m", "share_of_atoms": 0.079, "formation_energy_eV_per_atom": -0.746, "structure_is_from": "the Materials Project"}, {"formula": "ScIr", "space_group": "Pm-3m", "share_of_atoms": 0.032, "formation_energy_eV_per_atom": -1.122, "structure_is_from": "the Materials Project"}], "energy_above_that_mixture_meV_per_atom": 76}, "notes_on_the_results": {"notes": ["Its moments are too faint for the states to be ranked, so the kind of order isn't decided.", "DFT often gives a metal weak moments that the real one lacks, so this one's may not be real."]}, "run_times": {"relaxation_and_ground_state": ["The learned potential PET-MAD, first guess at the structure, which DFT may not use (18 atoms): 12 s on 4 vCPUs (AMD EPYC).", "r²SCAN single point, 2 runs (18 atoms): 27 s (96 k-points, light settings) and 33 s (3×3×3 k-mesh, spin-polarised) on 4 vCPUs (Intel Xeon).", "r²SCAN single point, 8 runs (spin-polarised): from 9 s (18 atoms, 96 k-points, light settings) to 78 s (36 atoms, 48 k-points, light settings) on 16 vCPUs, summing to 5.2 min.", "r²SCAN relaxation, 2 runs (18 atoms, spin-polarised): 52 s (96 k-points, 6 steps) and 1.8 min (256 k-points, 4 steps) on 16 vCPUs (Intel Xeon).", "r²SCAN single point with band energies (18 atoms, 256 k-points, bands at 102 k-points, spin-polarised): 39 s on 16 vCPUs (AMD EPYC).", "r²SCAN single point with density of states (18 atoms, 4×4×4 k-mesh, 8×8×8 k-mesh for the density of states, spin-polarised): 32 s on 16 vCPUs (Intel Xeon).", "r²SCAN+SOC single point with density of states (18 atoms, 4×4×4 k-mesh, 8×8×8 k-mesh for the density of states): 2.3 min on 16 vCPUs (Intel Xeon).", "Together these used 3.1 vCPU-hours."]}}